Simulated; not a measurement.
{"film": "amorphous ZrO₂", "guest": "Sr", "method": "Plane-wave PAW DFT in our DFT code, at Γ, in fixed periodic cells with one added atom of the guest. Many starts were proposed by a learned potential, and r²SCAN found every structure here, with a cutoff of 330 eV, coarse grids and a held total spin. Energies are single points at those structures, with a free spin and the program's search for lower electronic states, in r²SCAN, r²SCAN+rVV10 and PBEsol at 570 eV, and in HSE06 and DD-PBE0 at 510 eV. (The cutoffs are smooth, and the program's warnings quote their upper ends, 10% higher.) Another method may prefer another site, spin or path than r²SCAN's. DD-PBE0 is PBE0 with 1/ε∞ of exact exchange, here 0.22. A full shell with a wide gap was tested for a magnetic state only in r²SCAN. There is no spin–orbit coupling, and no thermal or zero-point term. A cell's highest filled and lowest empty Kohn–Sham levels are given where they lie at the guest, shifted for its images, which can put them outside the gap.", "cells": "The film is modelled by 6 periodic cells, with no surface, which were chosen from 12 for a low energy and a wide gap. First the learned potential PET-MAD-S 1.6 quenched them from the melt at a median rate of about 70 K/ps, with springs to keep hot anions from pairing. r²SCAN, in an earlier build of our DFT code, then aged each by keeping whichever of over 100 local disturbances lowered it, and r²SCAN+rVV10 relaxed it to zero stress. This record uses 3 of them.", "check_against_measurements": "We found no measured energy of solution or charge level to check these against. Ten ions' bonds in silica, two silicate glasses and As₂Se₃ were a mean of 3.7% from those in X-ray absorption, and mostly too long, which missed our mark of 3%. The measured ions have compensating charges nearby, which these lack, and six are in a glass of another composition.", "known_errors": "Cells scatter by a median 0.14 eV, and in 10 trials another seed's first search moved the stablest energy by a mean of 0.15 eV (each about 6% of a typical one), and at worst by 0.65 eV. In cells four times as large, 9 energies at charge +1 moved by a mean of 0.02 eV (about 1%), 16 at +2 by 0.10 eV (2%), and 10 at higher charges by 0.25 eV (5%), and at worst by 0.53 eV. About a tenth of charged sites have a potential that is centred away from the guest, and can be further off. VASP's r²SCAN, at the same structures, differed from 21 energies of solution by a mean of 0.04 eV (1.5%). A search twice as hard found a site over 0.1 eV lower for 16 of 81 charges, and ended that much higher for 3. Real films have rarer and deeper sites, and other defects, than a few small cells do, and their density may differ.", "film_alone": {"atoms_in_a_cell": {"O": 72, "Zr": 36}, "density_g_per_cm3": 5.51, "r²SCAN_permittivity_at_Γ_as_a_median_of_three_cells": {"static": 21.48, "optical": 4.61}, "gap_at_Γ_eV": {"r²SCAN": 4.1, "r²SCAN+rVV10": 4.09, "PBEsol": 3.59, "HSE06": 5.17, "DD-PBE0": 5.66}}, "definitions": "An energy of solution is that of moving one atom from its own crystal (fcc Sr, relaxed in each semilocal method on a dense mesh), or from the vacuum, to the lowest site found in a cell. Any electrons go to or from the middle of that method's gap. A real contact sets another Fermi level, and each eV higher adds the charge × 1 eV, so a negative energy needn't mean that the metal dissolves. A charge is the whole cell's, and needn't be the guest's oxidation state. Its images are corrected by Kumagai and Oba's scheme. Charges from 0 to +2 were tried. A learned potential relaxed over 100 starts in a cell, in its voids and its bonds, and at each charge r²SCAN relaxed the lowest few and some others. In cell 1 r²SCAN also started from low sites found there for Ru, Ag and Nb. In cell 2 r²SCAN also started from low sites found there for Sn and Ru. In cell 3 r²SCAN also started from low sites found there for Ba, Sn and Au. The guest replaces no atom, so a slow reaction with the film could end lower. A charge has values only if r²SCAN leaves no loose electron, hole or spin in the film in at least half of the cells, though the film's own bonds may take up or give a pair of electrons. A level under 0 or over the gap lies in a band. Two of the film's atoms count as bonded up to 0.33 Å over their covalent radii's sum, unless both are Si, Ge, B or P and they share two or more N, O or C neighbours. A bond is listed as broken or made only if their distance also changes by over 0.5 Å, and a metal's contacts with metals, Si or Ge aren't listed.", "stablest_charge_at_mid-gap": {"r²SCAN": "+2", "r²SCAN+rVV10": "+2", "PBEsol": "+2", "HSE06": "+2", "DD-PBE0": "+2"}, "its_mean_energy_of_solution_eV": {"from_its_crystal": {"r²SCAN": -4.22, "r²SCAN+rVV10": -4.54, "PBEsol": -4.18}, "from_the_free_atom": {"r²SCAN": -6.05, "r²SCAN+rVV10": -6.51, "PBEsol": -5.99, "HSE06": -5.89, "DD-PBE0": -5.83}}, "methods_agree_on": {"the_sign_from_its_crystal": true, "the_sign_from_the_free_atom": true}, "by_charge": {"+2": {"mean_from_its_crystal_eV": {"r²SCAN": -4.22, "r²SCAN+rVV10": -4.54, "PBEsol": -4.18}, "mean_from_the_free_atom_eV": {"r²SCAN": -6.05, "r²SCAN+rVV10": -6.51, "PBEsol": -5.99, "HSE06": -5.89, "DD-PBE0": -5.83}, "r²SCAN_lowest_sites": {"cell 1": {"from_its_crystal_eV": -3.78, "charge_correction_in_that_eV": 0.32, "film's_bonds_changed": {"broken": {"Zr–O": 7}, "made": {"Zr–O": 7}}, "neighbours_Å": "O 2.33, O 2.40, O 2.40, O 2.41, O 2.50, O 2.60, O 2.68, O 3.06, O 3.15", "guest's_Bader_charge_e": 1.59, "cell's_moment_μB": 0, "atoms_within_3.6_Å_of_the_guest_xyz": "O 1.14 -1.56 1.30; O -1.28 1.83 -0.88; O 1.38 1.19 1.57; O -0.62 -0.27 -2.32; O -1.86 -1.67 0.07; O -1.87 0.60 1.71; O 1.77 1.54 -1.31; O 2.51 -1.14 -1.33; O 0.23 -2.75 -1.52; Zr 1.27 0.51 -3.00; Zr -0.44 -3.30 0.40; Zr 1.52 -0.30 2.99; Zr 0.37 3.14 -1.21; Zr -2.61 0.53 -2.26; Zr -2.45 2.43 0.72"}, "cell 2": {"from_its_crystal_eV": -4.91, "charge_correction_in_that_eV": 0.42, "film's_bonds_changed": {"made": {"Zr–O": 1}}, "neighbours_Å": "O 2.40, O 2.40, O 2.41, O 2.46, O 2.52, O 2.56", "guest's_Bader_charge_e": 1.59, "cell's_moment_μB": 0, "atoms_within_3.6_Å_of_the_guest_xyz": "O -1.66 -1.38 -1.03; O -0.91 2.03 0.89; O 0.62 -0.69 2.23; O 2.41 -0.48 -0.01; O 0.69 -0.57 -2.36; O 1.15 1.97 -1.16; Zr -1.46 -0.80 -2.90; Zr 2.60 -0.40 2.09; O -3.19 -0.19 1.15; O 0.99 -2.97 -1.34; O 2.53 1.80 1.48; Zr -0.13 3.42 -0.45; Zr 2.50 -1.62 -1.78; Zr -2.46 1.57 2.09"}, "cell 3": {"from_its_crystal_eV": -3.97, "charge_correction_in_that_eV": 0.17, "film's_bonds_changed": {"broken": {"Zr–O": 20}, "made": {"Zr–O": 21}}, "neighbours_Å": "O 2.38, O 2.45, O 2.54, O 2.54, O 2.60, O 2.84, O 2.92, O 3.03", "guest's_Bader_charge_e": 1.61, "cell's_moment_μB": 0, "atoms_within_3.6_Å_of_the_guest_xyz": "O -0.55 1.84 1.41; O 1.74 0.09 1.72; O -0.10 -2.20 1.25; O 2.23 -0.90 -0.80; O 0.47 0.51 -2.51; O -2.22 0.98 -1.48; O -1.64 -1.92 -1.47; O 1.05 2.73 -0.80; Zr -0.67 2.27 -2.15; Zr 1.41 -1.66 -2.43; Zr 0.66 1.34 2.99; Zr -0.90 -3.32 -0.22; O -0.08 -0.98 3.42; O -3.42 -0.92 0.52"}}}}, "charges_with_no_value": {"0": "In r²SCAN an electron lies in the film, away from the guest, in most or all of the cells.", "+1": "In r²SCAN an electron lies in the film, away from the guest, in most or all of the cells."}, "run_times": ["the guest's starting places, by geometry alone, 3 runs: 5 to 7 s each on 4 vCPUs (AMD EPYC 9755).", "relaxations with a learned potential, and not DFT, 18 runs (109 atoms): 3 to 14 s each on one shared H100.", "relaxations at each charge, in r²SCAN at the searches' cutoff, in our DFT code, 3 runs (109 atoms): 36 to 40 s each on one H100.", "relaxations at each charge, in r²SCAN at the searches' cutoff, in our DFT code, 5 runs (109 atoms): 2 to 191 s each on 4 vCPUs (AMD EPYC, AMD EPYC 9755).", "single points in r²SCAN, then r²SCAN+rVV10, then PBEsol, with the search for lower states, in our DFT code, 6 runs (108 to 109 atoms): 92 to 206 s each on 8 vCPUs (AMD EPYC, AMD EPYC 9755).", "single points in HSE06, then DD-PBE0, with the search for lower states, in our DFT code, 3 runs (108 atoms): 14 to 18 s each on one H200.", "relaxations of the film with the guest taken out, in r²SCAN at the searches' cutoff, in our DFT code, 3 runs (108 atoms): 93 to 141 s each on 4 vCPUs (AMD EPYC 9755).", "single points in r²SCAN, with the search for lower states, in our DFT code, 2 runs (108 atoms): 94 to 131 s each on 8 vCPUs (AMD EPYC 9755).", "single points in HSE06, then DD-PBE0, with the search for lower states, in our DFT code, 3 runs (109 atoms): 15 to 24 s each on one H100.", "the free atom in r²SCAN, in our DFT code (1 atoms): 42 s on 8 vCPUs (AMD EPYC).", "the free atom in r²SCAN+rVV10, in our DFT code (1 atoms): 44 s on 8 vCPUs (AMD EPYC).", "the free atom in PBEsol, in our DFT code (1 atoms): 8 s on 8 vCPUs (AMD EPYC).", "the free atom in HSE06, in our DFT code (1 atoms): 36 s on 8 vCPUs (AMD EPYC).", "the free atom in DD-PBE0, in our DFT code (1 atoms): 67 s on 8 vCPUs (AMD EPYC 9755).", "the guest's own crystal, relaxed in r²SCAN, in our DFT code (1 atoms): 41 s on 8 vCPUs (AMD EPYC).", "the guest's own crystal, relaxed in r²SCAN+rVV10, in our DFT code (1 atoms): 44 s on 8 vCPUs (AMD EPYC).", "the guest's own crystal, relaxed in PBEsol, in our DFT code (1 atoms): 12 s on 8 vCPUs (AMD EPYC)."]}